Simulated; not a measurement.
{"formula": "GePN3", "space_group": "P2_1", "property": "dielectric response", "method": {"name": "r²SCAN perturbation theory, at 0 K", "program": "dft", "known_error": "In our tests against measurements, in r²SCAN, electronic permittivities of main-group and closed-shell compounds were typically 4% too high (65 crystals), and static ones under 20 were 4% off (85, mostly measured at room temperature)."}, "notes": ["The indices and the reflectance, at normal incidence, hold well below the gap and above the vibrations, and the polarisability is by Clausius and Mossotti's relation. A single permittivity is a mean over directions, and the single index and the reflectance follow from the mean electronic permittivity. The principal indices are listed lowest first, and the birefringence is their spread.", "Tensors have x along a and y in the plane of a and b, and a Born tensor is that of the atom at its site's listed position, with a row for each direction of the field. An element's sites are numbered in the structure's order.", "The listed frequencies are harmonic, at Γ and transverse, with each degenerate set given once. Stability away from Γ wasn't calculated.", "The static permittivity is for a cell that keeps its shape, so it leaves out any part from a piezoelectric strain.", "The remaining notes are on the crystal's structure and ground state.", "The gap in r²SCAN is typically 20 to 30% too narrow, by our tests."], "values": {"static_permittivity": 8.58, "electronic_permittivity": 4.36, "ionic_permittivity": 4.22, "refractive_index": 2.09, "principal_refractive_indices": [2.027, 2.06, 2.171], "birefringence": 0.144, "reflectance_below_the_gap": 0.124, "electronic_polarisability_Å3_per_formula_unit": 7.53, "static_permittivity_tensor": [[8.29, 0, 0.01], [0, 9.01, 0], [0.01, 0, 8.43]], "electronic_permittivity_tensor": [[4.11, 0, -0.02], [0, 4.24, 0], [-0.02, 0, 4.71]], "born_charges_e": [{"site": "Ge", "mean": 3.57, "tensor": [[3.29, -0.06, 0.4], [-0.03, 3.43, -0.25], [-0.16, 0.09, 4.0]]}, {"site": "P", "mean": 3.86, "tensor": [[3.5, 0.07, -0.6], [0.02, 3.75, -0.34], [0.44, 0.4, 4.33]]}, {"site": "N1", "mean": -2.5, "tensor": [[-2.9, 0.3, -0.67], [0.4, -2.53, -0.21], [-0.64, -0.38, -2.06]]}, {"site": "N2", "mean": -2.3, "tensor": [[-1.44, -0.04, -0.06], [-0.09, -1.46, -0.05], [-0.38, 0.24, -4.01]]}, {"site": "N3", "mean": -2.63, "tensor": [[-2.45, 0.15, 0.92], [-0.05, -3.18, -0.54], [0.74, -0.78, -2.27]]}], "infrared_active_frequencies_cm-1": [179, 199, 232, 271, 272, 293, 319, 333, 353, 378, 450, 452, 492, 548, 620, 657, 662, 760, 802, 804, 849, 923, 927, 977, 982, 1221, 1233], "permittivity_that_each_adds": [0.08, 0.2, 0.14, 0.11, 0.0, 0.4, 0.51, 0.01, 0.33, 0.01, 0.31, 0.15, 0.02, 0.08, 0.03, 0.01, 0.03, 0.18, 0.23, 0.35, 0.42, 0.15, 0.1, 0.02, 0.13, 0.25, 0.0], "other_optical_frequencies_cm-1": [], "highest_polar_longitudinal_frequency_cm-1": 1342}, "structure": {"cell": {"a": 5.356, "b": 4.762, "c": 5.384, "beta": 119.51}, "sites": [["Ge", "2a", 0.1813, 0, 0.1927], ["P", "2a", 0.4927, 0.511, 0.1578], ["N", "2a", 0.1746, 0.633, 0.0823], ["N", "2a", 0.2664, 0.0923, 0.5392], ["N", "2a", 0.4295, 0.1683, 0.0763]], "relaxed_in": "r²SCAN", "starting_structure": "a calculated one, made by putting other elements into a structure from the Materials Project or the Crystallography Open Database and relaxing it with the learned potential PET-OMat"}, "ground_state": {"method": "r²SCAN", "program": "dft", "energy_above_hull_meV_per_atom": 24, "magnetic_order": "none"}, "notes_on_the_results": {"notes": ["Of the 4.22 that the ions add to the mean permittivity, 0.51 comes from the vibration at 319 cm⁻¹ (kinetic energy 46% N, 37% Ge and 16% P), 0.42 from that at 849 cm⁻¹ (72% N and 27% P) and 0.40 from that at 293 cm⁻¹ (52% N and 42% Ge). The lowest vibration that adds 0.1 or more is at 199 cm⁻¹ (66% Ge and 25% N), and adds 0.20. The polar vibrations' mean frequency, weighted by what each adds and taken over inverse squares, is 394 cm⁻¹. That leaves out those under 199 cm⁻¹, which together add only 0.08.", "The lowest optical vibration's kinetic energy is 62% Ge and 30% N, and the highest one's 81% N and 18% P."]}, "run_times": {"this_property": ["r²SCAN DFPT Γ-point phonons, permittivity and Born charges with their ground state (10 atoms, 96 k-points, further k-points of its own for the field's response): 18 s on 16 vCPUs (AMD EPYC)."]}}